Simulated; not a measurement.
{"formula": "Tl2S", "space_group": "R3", "property": "an insulator's band gap by Slater's half-occupation idea, a semilocal stand-in for GW", "method": {"name": "the DFT-1/2 method, starting from the crystal as relaxed in r²SCAN+rVV10", "program": "VASP 6.6.1; Quantum ESPRESSO 7.5 for the free atoms' tabulated potentials", "run_in": "PBEsol-1/2", "in_general": "Ferreira, Marques and Teles's method (2008) adds to PBEsol the change in an atom's potential on losing half an electron, cut off to give the widest gap. It is self-consistent, without spin–orbit coupling. Against Tran and Blaha's measured gaps (2017), ours average 0.3 eV too wide for 32 semiconductors (at worst 1.0), and too narrow for five wide-gap oxides (0.5), seven wide-gap halides (1.0), and copper(I) oxide and halides (0.9). Quantum ESPRESSO's atomic code gives that change in the potential, and VASP the levels. Our own scripts trim the change, add it to the PAW data, choose the shells and radii, and find the band edges.", "caveats": ["Its base functional and its rule for d shells were kept here partly because the alternatives overshot measured gaps further, and this crystal may have been among those compared."]}, "structure": {"cell": {"a": 12.185, "c": 18.175}, "sites": [["Tl", "9b", 0.0758, 0.8754, 0], ["Tl", "9b", 0.0918, 0.5611, 0.9788], ["Tl", "9b", 0.0926, 0.5666, 0.3093], ["Tl", "9b", 0.197, 0.4231, 0.8488], ["Tl", "9b", 0.202, 0.0775, 0.8268], ["Tl", "9b", 0.2041, 0.0809, 0.4933], ["S", "3a", 0, 0, 0.1147], ["S", "3a", 0, 0, 0.3818], ["S", "3a", 0, 0, 0.7142], ["S", "9b", 0.0021, 0.6601, 0.1021], ["S", "9b", 0.0074, 0.3413, 0.7239]], "relaxed_in": "r²SCAN+rVV10", "starting_structure": "a measured one from the Crystallography Open Database"}, "values": {"band_gap_in_PBEsol-1/2_in_eV": 1.78, "excess_of_the_least_direct_gap_over_the_band_gap_in_PBEsol-1/2_in_eV": 0.22}, "notes_on_the_results": {"notes": ["Band gap in PBEsol-1/2, by VASP, on the structure that r²SCAN+rVV10 gave: 1.78 eV, indirect, from Γ to the zone-boundary point k = (0, 0.5, 1). The least direct gap is 2.00 eV, at Γ. Here k is in the reciprocal axes of the conventional cell.", "In plain PBEsol, the valence top's projection on the atoms' orbitals is 47% S p, 39% Tl s and 10% Tl p. Half an electron was taken from each of S 3p and Tl 6s.", "The radii were scanned on a coarser k-mesh, where plain PBEsol gives a gap of 0.89 eV. Each shell was scanned with the other kept shells corrected. With S 3p's potential cut off at 1.68, 1.97 and 2.30 Å, the gap is 1.68, 1.77 and 1.69 eV, against 1.03 without it, so 1.97 Å was taken. With Tl 6s's potential cut off at 1.21, 1.41 and 1.65 Å, the gap is 1.71, 1.77 and 1.71 eV, against 1.46 without it, so 1.41 Å was taken.", "With the correction, the projection is 50% S p and 42% Tl s at the valence top, and 65% Tl p and 15% Tl s at the conduction bottom. Spin–orbit coupling, which is left out, would lower a bottom of Tl p and narrow the gap.", "Band gap in r²SCAN+rVV10 itself, by our DFT code in the ground state: 1.16 eV, indirect, from Γ to a point near k = (0.15, 0.26, 0.78)."]}, "run_times": {"this_calculation": ["VASP, PBEsol-1/2 ground state and band-edge search, with the coarser runs that choose the correction (27 atoms, 3×3×3 k-mesh): 51 min on 16 vCPUs (Intel Xeon)."]}}